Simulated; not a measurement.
{"formula": "K2Cd2TeO6", "space_group": "C2/m", "property": "band gap under pressure", "method": {"name": "r²SCAN, from cells of slightly less and more volume with the shape and atoms relaxed, at 0 K", "program": "dft", "known_error": "In our tests of r²SCAN on nine mostly stiff crystals without moments, the gap's dE/d ln V was on average 1.0 eV from the measured one and its dE/dP 7 meV per GPa, though a soft crystal's error per GPa can be many times that."}, "notes": ["The slopes leave out spin–orbit coupling, which can change them.", "The remaining notes are on the crystal's structure and ground state.", "The gap of an oxide of Zn, Cd, In or tetravalent Sn in r²SCAN is often half the real one."], "values": {"gap_slope_with_pressure_meV_per_GPa": 59.6, "gap_slope_with_log_volume_eV": -3.95, "least_direct_gap_slope_with_log_volume_eV": -3.76, "hydrostatic_bulk_modulus_GPa": 66.3}, "structure": {"cell": {"a": 5.785, "b": 9.704, "c": 6.517, "beta": 109.08}, "sites": [["K", "4g", 0, 0.1797, 0], ["Cd", "4h", 0, 0.3366, 0.5], ["Te", "2c", 0, 0, 0.5], ["O", "4i", 0.2142, 0, 0.3221], ["O", "8j", 0.2044, 0.1444, 0.6796]], "relaxed_in": "r²SCAN", "starting_structure": "a calculated one from the Alexandria database"}, "ground_state": {"method": "r²SCAN", "program": "dft", "energy_above_hull_meV_per_atom": 0, "band_gap_eV": 2.33, "band_gap_with_spin_orbit_eV": 2.33, "magnetic_order": "none"}, "notes_on_the_results": {"notes": ["With 2% less and more volume (steps of 0.02 in ln V), and the shape and atoms relaxed, the pressure changes by +1.39 and −1.26 GPa, which is a bulk modulus of 66.3 GPa. Each 1% of volume changes a by 0.24%, b by 0.19% and c by 0.48%, and the angles too.", "The r²SCAN gap changes by +80 meV when squeezed and by −78 meV when stretched, so dE/d ln V is −3.95 eV and dE/dP is 59.6 meV per GPa.", "The least direct gap changes by +76 meV when squeezed and by −74 meV when stretched, so its dE/d ln V is −3.76 eV and its dE/dP is 56.7 meV per GPa."]}, "run_times": {"this_property": ["r²SCAN relaxation in a fixed cell, 7 runs (11 atoms, 240 k-points): from 9 s (1 step) to 45 s (4 steps) on 16 vCPUs (Intel Xeon), summing to 2.4 min.", "r²SCAN single point with band energies, 3 runs (11 atoms, 63 k-points, bands at 60 k-points): 14 to 18 s each on 4 vCPUs (Intel Xeon), summing to 50 s.", "Together these used 42 vCPU-minutes."]}}